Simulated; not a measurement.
{"formula": "Sr3Si4", "space_group": "P4_2/mnm", "property": "band gap under pressure", "method": {"name": "r²SCAN, from cells of slightly less and more volume with the shape and atoms relaxed, at 0 K", "program": "dft", "known_error": "In our tests of r²SCAN on nine mostly stiff crystals without moments, the gap's dE/d ln V was on average 1.0 eV from the measured one and its dE/dP 7 meV per GPa, though a soft crystal's error per GPa can be many times that."}, "caution": "The crystal's structure or ground state is in some doubt; see the notes after the results.", "values": {"gap_slope_with_pressure_meV_per_GPa": -30.7, "gap_slope_with_log_volume_eV": 1.27, "least_direct_gap_slope_with_log_volume_eV": 2.34, "hydrostatic_bulk_modulus_GPa": 41.4}, "structure": {"cell": {"a": 8.186, "c": 11.334}, "sites": [["Sr", "4d", 0, 0.5, 0.25], ["Sr", "4e", 0, 0, 0.1692], ["Sr", "4f", 0.3356, 0.3356, 0], ["Si", "8i", 0.092, 0.7001, 0], ["Si", "8j", 0.1999, 0.1999, 0.3494]], "relaxed_in": "r²SCAN", "starting_structure": "a guess, made by putting other elements into another crystal's structure, and relaxing or resizing it with learned potentials"}, "ground_state": {"method": "r²SCAN", "program": "dft", "energy_above_hull_meV_per_atom": 20, "band_gap_eV": 0.16, "magnetic_order": "none"}, "notes_on_the_results": {"notes": ["With 1% less and more volume (steps of 0.01 in ln V), and the shape and atoms relaxed, the pressure changes by +0.42 and −0.41 GPa, which is a bulk modulus of 41.4 GPa. Each 1% of volume changes a by 0.37% and c by 0.27%.", "The r²SCAN gap changes by −13 meV when squeezed and by +13 meV when stretched, so dE/d ln V is 1.27 eV and dE/dP is −30.7 meV per GPa.", "The least direct gap changes by −24 meV when squeezed and by +23 meV when stretched, so its dE/d ln V is 2.34 eV and its dE/dP is −56.6 meV per GPa.", "The remaining notes are on the crystal's structure and ground state.", "Another structure of this formula, one from Alexandria in space group Immm, lies 6 meV per atom below the crystal.", "In r²SCAN, a gap as narrow as this crystal's is often half the real one, or less."]}, "run_times": {"this_property": ["r²SCAN relaxation in a fixed cell, 5 runs (28 atoms, 64 k-points): from 9 s (1 step) to 51 s (4 steps) on 16 vCPUs, summing to 2.6 min.", "r²SCAN single point with band energies, 3 runs (28 atoms, 36 k-points, bands at 42 k-points): 21 to 36 s each on 16 vCPUs (Intel Xeon), summing to 90 s.", "Together these used 65 vCPU-minutes."]}}